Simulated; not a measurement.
{"formula": "MnPtTeO6", "space_group": "P-31c", "property": "magnetic ordering temperature, exchange couplings and magnons", "method": {"name": "r²SCAN+U (U = 1.7 eV on Mn) fit to collinear orders' energies, with a classical Monte Carlo", "program": "The DFT code and UppASD 6.0.2", "known_error": "On oxides and fluorides with a U it was mostly too low, and came within a quarter of the measured ordering temperature for 7 of 9 in our first test but only 1 of 11 in a second, where it gave 0.1 to 2 times the measured one, and it was far too high for a ferromagnetic iodide."}, "notes": ["These values belong to the calculated collinear order, which may well not be the real one, and another order would have others.", "The couplings are from the energies of collinear orders, with the relaxed crystal held. 11 runs were made, in cells of up to 36 atoms. The k-meshes have 24 to 48 points.", "The model leaves out anisotropy, which can hold a collinear order against a small gain.", "The Curie–Weiss temperature is much rougher than an ordering temperature, and can have the wrong sign where couplings compete.", "A coupling's neighbours are the number of such pairs that an atom of its first site has, on average.", "With the same couplings, quantum spins S would have mean-field and Curie–Weiss temperatures (S + 1)/S times as large as these classical ones.", "With a U the couplings and magnons may still be too strong. Classical spins order too low, which can hide that in the temperature.", "The values leave out spin–orbit coupling.", "The remaining notes are on the crystal's structure and ground state.", "In our tests on oxides of divalent Mn or Ni, the gap in r²SCAN with a U was mostly too narrow, by up to 1.8 eV.", "r²SCAN+U can choose the wrong magnetic order, or give one to a crystal that really has none."], "caution": "Some of these results are doubtful; see the notes after them.", "structure": {"cell": {"a": 5.168, "c": 9.218}, "sites": [["Mn", "2b", 0, 0, 0], ["Pt", "2c", "1/3", "2/3", 0.25], ["Te", "2d", "2/3", "1/3", 0.25], ["O", "12i", 0.0093, 0.3585, 0.6353]], "relaxed_in": "r²SCAN+U (U = 1.7 eV on Mn)", "starting_structure": "a calculated one from the Alexandria database"}, "values": {"neel_temperature_K": null, "mean_field_temperature_K": null, "curie_weiss_temperature_K": -38, "model_keeps_the_order": false, "magnon_bandwidth_meV": null, "mean_spins_with_what_they_induce_μB": {"Mn": 5.0}, "chief_couplings": [{"pair": "Mn–Mn", "distance_Å": 4.61, "neighbours": 2, "spins": "opposed", "J_meV": -0.64}, {"pair": "Mn–Mn", "distance_Å": 5.17, "neighbours": 6, "spins": "parallel", "J_meV": -0.56}, {"pair": "Mn–Mn", "distance_Å": 6.93, "neighbours": 6, "spins": "opposed", "J_meV": -0.87}]}, "ground_state": {"method": "r²SCAN+U", "program": "dft", "energy_above_hull_meV_per_atom": 0, "magnetic_order": "antiferromagnetic"}, "notes_on_the_results": {"notes": ["They are fitted to E = −Σ J e·e over pairs of unit vectors, so a positive J favours parallel spins. There are 4 couplings, out to 9.2 Å, which take in those of longer bonds. Of the couplings, 1 is too small to tell from none, and taken as none. The fit has no separate term for 2 bonds within that reach. The fit misses the energies by 0.01 meV per spin, where those energies span 6.5 meV per spin.", "All of one atom's couplings add up to: Mn +3.17 meV. In such a sum each counts as positive where it favours this order. In the model, parallel spins lie 6.5 meV per spin above this order, with the structure held.", "Cooled in UppASD, the model ends in a spiral or canted state, 1.6 meV per spin below this order. That gain is 50.7% of the cooled state's energy. In that state the Mn–Mn pairs at 4.61 Å that are opposed in this order have a mean cosine of +0.31, and the Mn–Mn pairs at 5.17 Å that are parallel in this order have a mean cosine of −0.50.", "In a classical Monte Carlo (UppASD) the cooled state orders at 19 K, against 24 K in mean field. Since that state isn't the collinear order that was calculated, neither of its temperatures is given as a value."]}, "run_times": {"this_property": ["r²SCAN+U single point, 2 runs (18 atoms, 48 k-points, spin-polarised): 12 s each on 4 vCPUs (AMD EPYC).", "r²SCAN+U single point, 9 runs (36 atoms, spin-polarised): from 10 s (48 k-points) to 21 s (24 k-points) on 16 vCPUs (AMD EPYC), summing to 2.3 min.", "UppASD, classical Heisenberg Monte Carlo temperature scan with the model's ground state (2 spins and 14 couplings per cell, supercells of some thousands of spins): 42 s on 16 vCPUs (AMD EPYC).", "Together these used 49 vCPU-minutes."]}}